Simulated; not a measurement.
{"formula": "ZnFeSiO4", "space_group": "Cmcm", "property": "band gap", "method": {"name": "HSE06, without phonons or spin–orbit coupling", "program": "dft", "known_error": "In our tests on 44 magnetic insulators of 3d metals, HSE06 missed the measured gap, mostly an edge of absorption, by 0.7 eV on average, and was usually too wide."}, "notes": ["Coordinates of k are in the reciprocal axes of the conventional cell.", "The remaining notes are on the crystal's structure and ground state.", "r²SCAN+U can choose the wrong magnetic order, or give one to a crystal that really has none."], "caution": "The crystal's structure or ground state is in some doubt; see the notes after the results.", "structure": {"cell": {"a": 5.743, "b": 8.568, "c": 6.085}, "sites": [["Zn", "4c", 0, 0.3377, 0.25], ["Fe", "4a", 0, 0, 0], ["Si", "4c", 0, 0.6487, 0.25], ["O", "8f", 0, 0.24, 0.5335], ["O", "8g", 0.2234, 0.5276, 0.25]], "relaxed_in": "r²SCAN+U (U = 2.5 eV on Fe)", "starting_structure": "a calculated one from the Alexandria database"}, "values": {"band_gap_eV": 2.44, "gap_type": "indirect", "valence_top_at": "zone-boundary point k = (0.5, 0.5, 0)", "conduction_bottom_at": "Γ", "least_direct_gap_eV": 2.53, "least_direct_gap_at": "Γ", "sizes_of_the_largest_moments_within_atomic_spheres_μB": {"Fe": 3.47}}, "ground_state": {"method": "r²SCAN+U", "program": "dft", "energy_above_hull_meV_per_atom": 33, "band_gap_eV": 1.85, "magnetic_order": "antiferromagnetic"}, "notes_on_the_results": {"notes": ["The remaining notes are on the crystal's structure and ground state.", "In rougher runs, whose k-points may differ, another magnetic order lies only 1.7 meV per Fe above the one that is given, and has a gap in r²SCAN+U that is about 0.4 eV narrower."]}, "run_times": {"this_property": ["HSE06 single point with band energies (14 atoms, 48 k-points, bands at 3 k-points, spin-polarised): 46 s on 16 vCPUs (AMD EPYC)."]}}